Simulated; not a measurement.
{"formula": "ScCoRuP2", "space_group": "I-4m2", "property": "electric field gradients and quadrupole couplings", "method": {"name": "r²SCAN", "program": "dft", "known_error": "In our tests on 74 crystals, 83 quadrupole couplings of various elements lay typically 10% from the measured ones, and within 25% four times in five, though small ones can be far off."}, "notes": ["The gradients are for atoms at rest. Vzz is the tensor's principal value of largest size. A coupling is the size of eQVzz/h, for the isotope's tabulated quadrupole moment Q (Stone, IAEA, INDC(NDS)-0833, 2021).", "The remaining notes are on the crystal's structure and ground state.", "r²SCAN puts the magnetic metals Cr, Fe and Co too low in energy beside many of their compounds, so one that has been made can seem unstable, most of all where that element is among its competing phases."], "caution": "Some of these results are doubtful; see the notes after them.", "structure": {"cell": {"a": 3.801, "c": 9.412}, "sites": [["Sc", "2a", 0, 0, 0], ["Co", "2c", 0, 0.5, 0.25], ["Ru", "2d", 0, 0.5, 0.75], ["P", "4e", 0, 0, 0.3818]], "relaxed_in": "r²SCAN", "starting_structure": "a calculated one from the Alexandria database"}, "values": {"sites": {"Sc": {"Vzz_1e21_V_per_m2": -1.17, "asymmetry": 0.0, "Vzz_axis": "along c", "isotope": "45Sc", "quadrupole_coupling_size_MHz": 6.21, "highest_NQR_line_MHz": 1.33}, "Co": {"Vzz_1e21_V_per_m2": -1.8, "asymmetry": 0.0, "isotope": "59Co", "quadrupole_coupling_size_MHz": 18.3, "highest_NQR_line_MHz": 3.93}, "Ru": {"Vzz_1e21_V_per_m2": 0.13, "asymmetry": 0.0, "isotope": "101Ru", "quadrupole_coupling_size_MHz": 1.44, "highest_NQR_line_MHz": 0.432}, "P": {"Vzz_1e21_V_per_m2": 3.35, "asymmetry": 0.47}}}, "ground_state": {"method": "r²SCAN", "program": "dft", "energy_above_hull_meV_per_atom": 62, "magnetic_order": "none"}, "notes_on_the_results": {"notes": ["At Co, Ru and P, a coarser mesh of k-points may change the gradient by up to a quarter, or by 0.04 × 10²¹ V/m² where it is small."]}, "run_times": {"this_property": ["r²SCAN single point with electric field gradients, 2 runs (5 atoms): 24 s (3,087 k-points) and 39 s (5,400 k-points) on 4 vCPUs (AMD EPYC)."]}}